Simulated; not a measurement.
{"formula": "LaAl3(BO3)4", "space_group": "R32", "property": "large polarons", "method": {"name": "r²SCAN, by Fröhlich's model and Feynman's solution of it, from the band masses, the Born charges and the vibrations at Γ", "program": "dft", "known_error": "In our tests on six simple semiconductors and halides, the electrons' coupling lay within 20% of the value that follows from measurements in five (listed by Devreese, arXiv:cond-mat/0004497) and was half of it in CuCl (whose measured phonon we took from memory), and holes, edges of d or f bands and compounds of Pb, Bi or Po weren't tested."}, "notes": ["Masses are in electron masses, at the polar phonons' energy from each band edge, and α is the Fröhlich coupling. The model leaves out short-range forces, which can trap a carrier whatever its α.", "Here k is in the reciprocal vectors of the cell that is given.", "The remaining notes are on the crystal's structure and ground state.", "The gap in r²SCAN is typically 20 to 30% too narrow, by our tests."], "values": {"electron_frohlich_coupling": 9.4, "electron_polaron_binding_meV": null, "electron_polaron_mass_m_e": null, "hole_frohlich_coupling": 5.51, "hole_polaron_binding_meV": null, "hole_polaron_mass_m_e": null, "mean_longitudinal_polar_phonon_meV": 59}, "structure": {"cell": {"a": 9.366, "c": 7.357}, "sites": [["La", "3a", 0, 0, 0], ["Al", "9d", 0.5567, 0, 0], ["B", "3b", 0, 0, 0.5], ["B", "9e", 0.4402, 0, 0.5], ["O", "9e", 0.589, 0, 0.5], ["O", "9e", 0.8514, 0, 0.5], ["O", "18f", 0.0345, 0.2225, 0.195]], "relaxed_in": "r²SCAN", "starting_structure": "a calculated one from the Alexandria database"}, "ground_state": {"method": "r²SCAN", "program": "dft", "energy_above_hull_meV_per_atom": 0, "magnetic_order": "none"}, "notes_on_the_results": {"notes": ["ε∞ is 3.16 and ε₀ is 13.1, and 1/ε∞ − 1/ε₀, as a mean over directions, is 0.238. The longitudinal polar modes that screen most lie between 9 and 180 meV. One mean stands for them only roughly.", "Electrons, at a point near k = (0, 0.01, 0.62): the conductivity mass is 4.9, and α uses ⟨√m⟩² = 5.0. Summed over the polar modes, α is 9.40, and with a mean phonon of 57 meV the length √(ħ/2mω) is 3.6 Å. The polaron is bound by 705 meV, and its mass is 380. The polaron's binding and mass count as no value, since so strongly coupled a carrier may well trap itself and hop, which a large polaron's model doesn't describe.", "Holes, at Γ: the conductivity mass is 1.6, and α uses ⟨√m⟩² = 1.7. Summed over the polar modes, α is 5.51, and with a mean phonon of 57 meV the length √(ħ/2mω) is 6.3 Å. The polaron is bound by 344 meV, and its mass is 9.0. By direction and band, the masses run from about 1.2 to 3.7 or more, so one mass stands for them only roughly. The polaron's binding and mass count as no value, since so strongly coupled a carrier may well trap itself and hop, which a large polaron's model doesn't describe. Another valley at the zone-boundary point k = (0, 1, 0.5), 0.14 eV further from the gap, is left out."]}, "run_times": {"this_property": ["r²SCAN DFPT Γ-point phonons, permittivity and Born charges with their ground state (20 atoms, 4×4×4 k-mesh, further k-points of its own for the field's response): 26 s on 16 vCPUs (AMD EPYC).", "r²SCAN single point with band energies, 2 runs (20 atoms, 4×4×4 k-mesh): 10 s (bands at 56 k-points) and 12 s (bands at 204 k-points) on 16 vCPUs (AMD EPYC).", "r²SCAN single point with band energies, 4 runs (20 atoms, 4×4×4 k-mesh): from 9 s (bands at 1 k-point) to 11 s (bands at 15 k-points) on 4 vCPUs (AMD EPYC), summing to 40 s.", "Together these used 15 vCPU-minutes."]}}